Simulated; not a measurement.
{"formula": "MnMoO3(SeO3)·H2O", "space_group": "P-1", "property": "band gap and magnetic moments under pressure", "method": {"name": "r²SCAN+U (U = 1.7 eV on Mn and 2.7 eV on Mo), from cells of slightly less and more volume with the shape and atoms relaxed, at 0 K", "program": "dft", "known_error": "In our tests of r²SCAN on nine mostly stiff crystals without moments, the gap's dE/d ln V was on average 1.0 eV from the measured one and its dE/dP 7 meV per GPa, though a soft crystal's error per GPa can be many times that, and those tests say nothing of a magnet's slopes."}, "notes": ["The remaining notes are on the crystal's structure and ground state.", "In our tests on oxides of divalent Mn or Ni, the gap in r²SCAN with a U was mostly too narrow, by up to 1.8 eV.", "r²SCAN+U can choose the wrong magnetic order, or give one to a crystal that really has none."], "caution": "Some of these results are doubtful; see the notes after them.", "values": {"gap_slope_with_pressure_meV_per_GPa": null, "gap_slope_with_log_volume_eV": null, "least_direct_gap_slope_with_log_volume_eV": null, "log_moment_slope_with_log_volume": 0.03, "hydrostatic_bulk_modulus_GPa": 46.2}, "structure": {"cell": {"a": 5.012, "b": 6.766, "c": 9.058, "alpha": 91.84, "beta": 96.97, "gamma": 110.09}, "sites": [["Mn", "1a", 0, 0, 0], ["Mn", "1h", 0.5, 0.5, 0.5], ["Mo", "2i", 0.2049, 0.9072, 0.6034], ["H", "2i", 0.398, 0.3775, 0.1343], ["H", "2i", 0.4563, 0.7262, 0.9838], ["Se", "2i", 0.1474, 0.6909, 0.2444], ["O", "2i", 0.1462, 0.9682, 0.7804], ["O", "2i", 0.1574, 0.1873, 0.5086], ["O", "2i", 0.223, 0.7866, 0.0816], ["O", "2i", 0.2637, 0.668, 0.6084], ["O", "2i", 0.3386, 0.5322, 0.276], ["O", "2i", 0.3662, 0.2705, 0.0527], ["O", "2i", 0.3723, 0.9116, 0.3756]], "relaxed_in": "r²SCAN+U (U = 1.7 eV on Mn and 2.7 eV on Mo)", "starting_structure": "a calculated one from the Materials Project"}, "ground_state": {"method": "r²SCAN+U", "program": "dft", "energy_above_hull_meV_per_atom": 0, "band_gap_eV": 1.72, "magnetic_order": "ferrimagnetic"}, "notes_on_the_results": {"notes": ["With 2% less and more volume (steps of 0.02 in ln V), and the shape and atoms relaxed, in the same magnetic order, the pressure changes by +0.95 and −0.90 GPa, which is a bulk modulus of 46.2 GPa. Each 1% of volume changes a by 0.28%, b by 0.22% and c by 0.28%, and the angles too.", "The r²SCAN+U gap changes by −72 meV when squeezed and by +83 meV when stretched. Those make no single slope. The squeezed side alone gives a dE/d ln V of 3.58 eV and the stretched side 4.16, and neither counts as a result.", "The least direct gap changes by −78 meV when squeezed and by +90 meV when stretched. Those make no single slope. The squeezed side alone gives a dE/d ln V of 3.92 eV and the stretched side 4.51, and neither counts as a result.", "The integral of the spin density's size, which is 0.41 μB per atom, changes by −0.05% when squeezed and by +0.06% when stretched, so d ln m/d ln V is 0.03.", "The remaining notes are on the crystal's structure and ground state.", "Its opposed Mn moments are equal, as in an antiferromagnet, and it counts as ferrimagnetic only because no symmetry relates their sites."]}, "run_times": {"this_property": ["r²SCAN+U relaxation in a fixed cell, 11 runs (24 atoms, 140 k-points, spin-polarised): from 64 s (4 steps) to 3.1 min (8 steps) on 16 vCPUs (AMD EPYC), summing to 20 min.", "r²SCAN+U single point with band energies, 3 runs (24 atoms, 140 k-points, bands at 67 k-points, spin-polarised): 30 to 37 s each on 16 vCPUs (AMD EPYC), summing to 1.7 min.", "Together these used 5.8 vCPU-hours."]}}